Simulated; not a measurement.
{"formula": "SrCa7Mn6Al2O20", "space_group": "P1", "property": "electric field gradients and quadrupole couplings", "method": {"name": "r²SCAN+U (U = 1.7 eV on Mn)", "program": "dft", "known_error": "In our tests on 74 crystals, none a known magnet or with a U, 83 quadrupole couplings lay typically 10% from the measured ones, but small ones can be far off, and in four salts with nearly degenerate d orbitals Fe's Mössbauer splittings were mostly 1.6 to 3 times too large."}, "notes": ["The gradients are for atoms at rest. Vzz is the tensor's principal value of largest size. A coupling is the size of eQVzz/h, for the isotope's tabulated quadrupole moment Q (Stone, IAEA, INDC(NDS)-0833, 2021). A site's number counts its element's sites in the structure's order.", "The gradients are those of the magnetic state, whose order, uneven filling of the orbitals or slight distortion can give a site a gradient or an asymmetry that the structure's symmetry forbids. Where it makes a site's atoms differ, the largest is given. An NQR line leaves out the hyperfine field of that order, which would split it.", "The remaining notes are on the crystal's structure and ground state.", "In our tests on oxides, the gap in r²SCAN with a U missed measured ones by 0.5 eV on average, and was about as often too wide as too narrow.", "r²SCAN+U can choose the wrong magnetic order, or give one to a crystal that really has none."], "caution": "Some of these results are doubtful; see the notes after them.", "structure": {"cell": {"a": 7.543, "b": 7.628, "c": 7.578, "alpha": 90.18, "beta": 89.87, "gamma": 90.08}, "sites": [["Sr", "1a", 0.0006, -0.0043, -0.0044], ["Ca", "1a", -0.0006, 0.5312, 0.4675], ["Ca", "1a", 0.0001, 0.9868, 0.4767], ["Ca", "1a", 0.4981, 0.5098, 0.932], ["Ca", "1a", 0.4998, 0.9982, 0.4836], ["Ca", "1a", 0.5008, 0.526, 0.4659], ["Ca", "1a", 0.5015, 0.0193, 0.9687], ["Ca", "1a", 0.9991, 0.5222, 0.0219], ["Mn", "1a", 0.2543, 0.754, 0.7161], ["Mn", "1a", 0.2573, 0.755, 0.2243], ["Mn", "1a", 0.266, 0.2525, 0.2313], ["Mn", "1a", 0.7457, 0.7539, 0.7167], ["Mn", "1a", 0.7351, 0.2529, 0.2324], ["Mn", "1a", 0.7437, 0.755, 0.2251], ["Al", "1a", 0.2229, 0.2711, 0.7586], ["Al", "1a", 0.7775, 0.2724, 0.7595], ["O", "1a", 0.0002, 0.7703, 0.2552], ["O", "1a", 0.0002, 0.233, 0.2657], ["O", "1a", 0.2326, 0.7355, 0.9701], ["O", "1a", 0.2487, 0.0684, 0.6576], ["O", "1a", 0.2912, 0.4695, 0.6711], ["O", "1a", 0.2891, 0.0017, 0.2083], ["O", "1a", 0.2962, 0.7649, 0.4656], ["O", "1a", 0.3155, 0.2619, 0.9689], ["O", "1a", 0.2466, 0.5015, 0.242], ["O", "1a", 0.5001, 0.7844, 0.7571], ["O", "1a", 0.5004, 0.261, 0.3308], ["O", "1a", 0.7046, 0.7675, 0.4659], ["O", "1a", 0.7497, 0.0686, 0.6611], ["O", "1a", 0.712, 0.4699, 0.6685], ["O", "1a", 0.759, 0.5018, 0.2469], ["O", "1a", 0.6847, 0.2674, 0.9704], ["O", "1a", 0.7663, 0.7334, 0.9709], ["O", "1a", 0.7102, 0.0018, 0.2042], ["O", "1a", 1, 0.7526, 0.6866], ["O", "1a", 1.0004, 0.2998, 0.807]], "relaxed_in": "r²SCAN+U (U = 1.7 eV on Mn)", "starting_structure": "a calculated one from the Materials Project"}, "values": {"sites": {"Sr": {"Vzz_1e21_V_per_m2": -3.44, "asymmetry": 0.21, "isotope": "87Sr", "quadrupole_coupling_size_MHz": 25.4, "highest_NQR_line_MHz": 4.21}, "Ca1": {"Vzz_1e21_V_per_m2": -2.2, "asymmetry": 0.75, "isotope": "43Ca", "quadrupole_coupling_size_MHz": 2.17, "highest_NQR_line_MHz": 0.438}, "Ca2": {"Vzz_1e21_V_per_m2": -1.34, "asymmetry": 0.96, "isotope": "43Ca", "quadrupole_coupling_size_MHz": 1.32, "highest_NQR_line_MHz": 0.256}, "Ca3": {"Vzz_1e21_V_per_m2": 4.36, "asymmetry": 0.68, "isotope": "43Ca", "quadrupole_coupling_size_MHz": 4.3, "highest_NQR_line_MHz": 0.876}, "Ca4": {"Vzz_1e21_V_per_m2": 3.02, "asymmetry": 0.17, "isotope": "43Ca", "quadrupole_coupling_size_MHz": 2.98, "highest_NQR_line_MHz": 0.636}, "Ca5": {"Vzz_1e21_V_per_m2": 2.33, "asymmetry": 0.67, "isotope": "43Ca", "quadrupole_coupling_size_MHz": 2.3, "highest_NQR_line_MHz": 0.47}, "Ca6": {"Vzz_1e21_V_per_m2": -2.57, "asymmetry": 0.72, "isotope": "43Ca", "quadrupole_coupling_size_MHz": 2.54, "highest_NQR_line_MHz": 0.514}, "Ca7": {"Vzz_1e21_V_per_m2": 2.12, "asymmetry": 0.99, "isotope": "43Ca", "quadrupole_coupling_size_MHz": 2.09, "highest_NQR_line_MHz": 0.401}, "Mn1": {"Vzz_1e21_V_per_m2": -1.89, "asymmetry": 0.28, "isotope": "55Mn", "quadrupole_coupling_size_MHz": 15.0, "highest_NQR_line_MHz": 4.45}, "Mn2": {"Vzz_1e21_V_per_m2": -2.98, "asymmetry": 0.38, "isotope": "55Mn", "quadrupole_coupling_size_MHz": 23.7, "highest_NQR_line_MHz": 6.94}, "Mn3": {"Vzz_1e21_V_per_m2": -3.82, "asymmetry": 0.54, "isotope": "55Mn", "quadrupole_coupling_size_MHz": 30.5, "highest_NQR_line_MHz": 8.71}, "Mn4": {"Vzz_1e21_V_per_m2": -2.01, "asymmetry": 0.28, "isotope": "55Mn", "quadrupole_coupling_size_MHz": 16.1, "highest_NQR_line_MHz": 4.75}, "Mn5": {"Vzz_1e21_V_per_m2": -3.44, "asymmetry": 0.38, "isotope": "55Mn", "quadrupole_coupling_size_MHz": 27.5, "highest_NQR_line_MHz": 8.02}, "Mn6": {"Vzz_1e21_V_per_m2": -2.61, "asymmetry": 0.12, "isotope": "55Mn", "quadrupole_coupling_size_MHz": 20.8, "highest_NQR_line_MHz": 6.23}, "Al1": {"Vzz_1e21_V_per_m2": -2.2, "asymmetry": 0.16, "Vzz_axis": "at 23° to its shortest bond (to O)", "isotope": "27Al", "quadrupole_coupling_size_MHz": 7.79, "highest_NQR_line_MHz": 2.33}, "Al2": {"Vzz_1e21_V_per_m2": -2.16, "asymmetry": 0.18, "Vzz_axis": "at 24° to its shortest bond (to O)", "isotope": "27Al", "quadrupole_coupling_size_MHz": 7.67, "highest_NQR_line_MHz": 2.29}, "O1": {"Vzz_1e21_V_per_m2": 5.22, "asymmetry": 0.13, "isotope": "17O", "quadrupole_coupling_size_MHz": 3.23, "highest_NQR_line_MHz": 0.966}, "O2": {"Vzz_1e21_V_per_m2": 7.27, "asymmetry": 0.68, "isotope": "17O", "quadrupole_coupling_size_MHz": 4.5, "highest_NQR_line_MHz": 1.26}, "O3": {"Vzz_1e21_V_per_m2": 7.63, "asymmetry": 0.08, "isotope": "17O", "quadrupole_coupling_size_MHz": 4.72, "highest_NQR_line_MHz": 1.41}, "O4": {"Vzz_1e21_V_per_m2": 2.6, "asymmetry": 0.6, "isotope": "17O", "quadrupole_coupling_size_MHz": 1.61, "highest_NQR_line_MHz": 0.455}, "O5": {"Vzz_1e21_V_per_m2": -3.41, "asymmetry": 0.9, "isotope": "17O", "quadrupole_coupling_size_MHz": 2.11, "highest_NQR_line_MHz": 0.567}, "O6": {"Vzz_1e21_V_per_m2": 8.55, "asymmetry": 0.17, "isotope": "17O", "quadrupole_coupling_size_MHz": 5.29, "highest_NQR_line_MHz": 1.58}, "O7": {"Vzz_1e21_V_per_m2": 9.01, "asymmetry": 0.41, "isotope": "17O", "quadrupole_coupling_size_MHz": 5.58, "highest_NQR_line_MHz": 1.62}, "O8": {"Vzz_1e21_V_per_m2": 3.54, "asymmetry": 0.19, "isotope": "17O", "quadrupole_coupling_size_MHz": 2.19, "highest_NQR_line_MHz": 0.653}, "O9": {"Vzz_1e21_V_per_m2": 8.23, "asymmetry": 0.33, "isotope": "17O", "quadrupole_coupling_size_MHz": 5.09, "highest_NQR_line_MHz": 1.5}, "O10": {"Vzz_1e21_V_per_m2": 8.11, "asymmetry": 0.43, "isotope": "17O", "quadrupole_coupling_size_MHz": 5.02, "highest_NQR_line_MHz": 1.46}, "O11": {"Vzz_1e21_V_per_m2": 8.03, "asymmetry": 0.97, "isotope": "17O", "quadrupole_coupling_size_MHz": 4.97, "highest_NQR_line_MHz": 1.32}, "O12": {"Vzz_1e21_V_per_m2": 8.89, "asymmetry": 0.39, "isotope": "17O", "quadrupole_coupling_size_MHz": 5.5, "highest_NQR_line_MHz": 1.6}, "O13": {"Vzz_1e21_V_per_m2": 2.56, "asymmetry": 0.65, "isotope": "17O", "quadrupole_coupling_size_MHz": 1.58, "highest_NQR_line_MHz": 0.443}, "O14": {"Vzz_1e21_V_per_m2": -3.46, "asymmetry": 0.89, "isotope": "17O", "quadrupole_coupling_size_MHz": 2.14, "highest_NQR_line_MHz": 0.576}, "O15": {"Vzz_1e21_V_per_m2": 8.32, "asymmetry": 0.35, "isotope": "17O", "quadrupole_coupling_size_MHz": 5.15, "highest_NQR_line_MHz": 1.51}, "O16": {"Vzz_1e21_V_per_m2": 3.48, "asymmetry": 0.15, "isotope": "17O", "quadrupole_coupling_size_MHz": 2.15, "highest_NQR_line_MHz": 0.643}, "O17": {"Vzz_1e21_V_per_m2": 7.52, "asymmetry": 0.09, "isotope": "17O", "quadrupole_coupling_size_MHz": 4.66, "highest_NQR_line_MHz": 1.39}, "O18": {"Vzz_1e21_V_per_m2": 8.55, "asymmetry": 0.13, "isotope": "17O", "quadrupole_coupling_size_MHz": 5.29, "highest_NQR_line_MHz": 1.58}, "O19": {"Vzz_1e21_V_per_m2": 7.67, "asymmetry": 0.24, "isotope": "17O", "quadrupole_coupling_size_MHz": 4.75, "highest_NQR_line_MHz": 1.41}, "O20": {"Vzz_1e21_V_per_m2": -1.44, "asymmetry": 0.56, "isotope": "17O", "quadrupole_coupling_size_MHz": 0.889, "highest_NQR_line_MHz": 0.253}}}, "ground_state": {"method": "r²SCAN+U", "program": "dft", "energy_above_hull_meV_per_atom": 77, "magnetic_order": "ferrimagnetic"}, "notes_on_the_results": {"notes": ["By Löwdin's projections, Al1's p orbital along the axis of Vzz holds 0.47 electrons, and the two across it 0.45 each on average; Al2's p orbital along the axis of Vzz holds 0.47 electrons, and the two across it 0.45 each on average. These counts move charge from anions to cations, so they compare only between sites with like neighbours, and to about 0.03 electron. In our tests an imbalance of under 0.2 electron followed the gradient poorly.", "Where the asymmetry is near 1, Vzz's sign and axis say little.", "The remaining notes are on the crystal's structure and ground state.", "The crystal's relaxation moved far from the starting structure.", "The crystal's structure is within 0.1 Å of space group Pm.", "The electrons with a U may settle in several states, and this is the lowest that a search found in this cell."]}, "run_times": {"this_property": ["r²SCAN+U single point with electric field gradients (36 atoms, 96 k-points, spin-polarised): 4.2 min on 16 vCPUs (Intel Xeon).", "r²SCAN+U single point (36 atoms, 96 k-points, spin-polarised): 2.2 min on 16 vCPUs (AMD EPYC).", "Together these used 1.7 vCPU-hours."]}}